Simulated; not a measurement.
{"material": "amorphous SiO₂/largely crystalline HfO₂ with an oxide layer of Cs, at 3.6×10¹⁴ cations/cm²", "family": "thinner and thicker dipole layers between amorphous silica and largely crystalline hafnia", "design": {"dopant": "Cs", "codopant": null, "share": 50, "cations": 4}, "added_cations_1e14_per_cm2": {"Cs": 3.63}, "method": "Learned potentials made this structure. NEP89 quenched the two films, and PET-MAD relaxed them, and then, with every mass set to 25 u, melted the middle of the stack at 5000 K, held it at 3200 K for 4.5 ps, cooled it to 1400 K in 9 ps and then to 100 K, and relaxed it. r²SCAN at 500 eV (PAW, Γ point, dipole correction) then relaxed it for up to 12 steps, towards 0.12 eV/Å. Atoms tagged 0 stayed where the potentials put them, and those tagged 2 moved as one body. The undoped stacks' and crystalline oxides' values were calculated beforehand in the DFT code, with the same PAW files. A threshold shift is the vacuum step of a blank, which is the same stack with a layer of HfO₂, less this stack's. The blank's layer has as many cations as this one. What HSE06 adds to the blank is taken from a blank with eight. No cell was tested for whether bonds still join the silica to the hafnia.", "check_against_measurements": "At this dose the method failed its check. With La, Al and Y, mean shifts from the blank were 0.165 V off, where predicting no shift gives 0.166, though the three came out in the measured order. From the stack with no layer, which wasn't the check's zero, they were 0.05 V off. The measured values were interpolated or scaled from other doses, and the other elements and quantities are unchecked at this one. No measured shift was compared for Cs.", "limits": "There is no silicon channel, gate metal or fixed charge, and the layer was put at the interface by hand. The potentials have no explicit long-range electrostatics. PET-MAD's energies favour large dipoles more than r²SCAN's do, so it probably exaggerates differences between layers. The slab's free faces can set its gap. The melt's height is fixed by an assumed volume for each oxide, which the added thickness mostly repeats.", "note": "This is one small glass. Its step scatters from glass to glass by 0.6 to 1.2 V, depending on the layer, so only the mean of many is a prediction. A state's shares are as the DFT code divides it among the atoms, and another division would give other shares.", "zero_of_the_shifts": "The blank only adds HfO₂ to HfO₂, which should shift nothing, yet its vacuum step lies 0.21 ± 0.05 V from that of the stack with no layer, for an unknown cause. So the zero of these shifts is unsure by about that much, and those from the blank were mostly more negative than the measured ones.", "threshold_shift_of_all_cells_V": {"mean": -1.535, "standard_error": 0.116, "cells": 126, "mean_from_the_stack_with_no_layer": -1.317}, "r2SCAN": {"vacuum_step_hafnia_less_silica_eV": 1.594, "slab_gap_eV": 1.913, "highest_filled_state_shares": {"O": 0.92, "Si": 0.0, "Hf": 0.06, "Cs": 0.02}, "lowest_empty_state_shares": {"O": 0.62, "Si": 0.36, "Hf": 0.0, "Cs": 0.02}, "threshold_shift_V": -2.965, "largest_force_left_eV_per_angstrom": 0.328, "dopants": {"Cs": {"effective_coordination_number": 6.02, "oxygen_bond_angstrom": 3.045, "share_of_its_oxygens_on_Si": 0.5, "share_of_its_oxygens_on_Hf": 0.54}}, "Si_O_Si_bridges": 46, "oxygens_on_one_Si": 3, "O_O_bonds": 0}, "structure_from_the_learned_potentials": {"cell_angstrom": [10.5, 10.5, 29.0], "elements": "O O O O O O O O O Si O O Si Si O Si Si Si O O O O O O O Si O O O O O Si O O O O O O O O O O Si Si Si O Si O O O Si O O O Si Si O O Si Si Si O Si O Si Si O O Si O Si Si O Hf O O O O O O O Hf Hf O O O Hf Hf O Hf O O O Hf Hf O Hf O O O Hf O O O O O O Hf O O O O Hf O O Hf O Hf Hf O O O O Hf O Hf O O O O O Hf O Hf Hf O Hf Hf O Hf O Hf O O O Cs Cs Cs O Cs", "tags": "100100010010101110101101110110001101111000110010000000101110111110110000222121121221112121122211111112121211212221111122122112111222221221222122111111", "positions_angstrom": [[2.411, 2.296, 10.675], [7.977, 2.748, 7.12], [0.426, 9.484, 7.703], [5.368, 7.059, 13.25], [2.584, 2.646, 5.993], [4.185, 0.449, 6.454], [9.515, 9.741, 5.516], [1.537, 5.809, 10.065], [2.039, 4.202, 8.019], [7.746, 1.691, 8.316], [0.222, 9.638, 12.413], [6.371, 1.012, 7.859], [2.617, 1.013, 9.701], [0.568, 9.525, 6.076], [5.895, 4.39, 13.31], [5.256, 4.961, 9.892], [1.666, 5.845, 11.663], [9.56, 9.828, 8.49], [6.468, 10.287, 10.569], [1.297, 8.131, 5.579], [8.545, 6.029, 10.473], [4.108, 0.492, 9.947], [8.597, 4.931, 5.879], [8.709, 8.129, 12.115], [7.573, 2.07, 9.904], [3.34, 3.261, 11.604], [0.085, 3.268, 6.491], [7.952, 5.96, 13.141], [5.48, 6.115, 10.986], [8.351, 9.051, 7.735], [9.152, 0.88, 8.32], [5.559, 10.349, 7.112], [4.019, 2.629, 12.925], [0.125, 6.186, 12.216], [2.138, 6.81, 7.755], [1.63, 10.381, 10.375], [9.631, 9.328, 10.006], [6.496, 1.97, 12.302], [2.274, 4.403, 12.148], [9.245, 4.48, 8.463], [2.243, 1.184, 8.145], [7.773, 6.522, 7.83], [8.958, 6.515, 11.976], [4.569, 7.172, 11.826], [9.147, 3.828, 6.955], [1.614, 5.299, 5.696], [5.615, 2.771, 13.465], [8.038, 7.598, 5.493], [1.598, 0.23, 5.743], [6.657, 4.666, 9.09], [1.607, 3.85, 6.501], [4.051, 5.562, 9.013], [10.165, 6.702, 6.859], [6.602, 9.758, 5.972], [7.21, 1.107, 11.167], [1.216, 6.734, 6.42], [2.897, 9.962, 12.846], [6.344, 5.904, 15.459], [5.099, 9.714, 9.929], [2.69, 1.112, 6.576], [6.397, 5.858, 13.876], [2.926, 6.865, 12.04], [9.323, 9.506, 11.562], [4.607, 8.522, 10.912], [1.7, 9.963, 11.918], [8.066, 5.465, 9.01], [4.583, 3.689, 10.64], [8.511, 0.368, 11.879], [8.619, 6.443, 6.457], [5.19, 9.317, 8.344], [2.451, 5.576, 8.767], [8.099, 9.102, 6.123], [5.623, 3.97, 21.689], [4.153, 7.47, 23.077], [2.857, 2.223, 23.452], [1.804, 5.736, 19.878], [5.3, 9.22, 23.502], [6.987, 5.739, 19.718], [9.497, 2.205, 19.408], [8.152, 3.971, 21.499], [7.09, 3.932, 17.818], [6.739, 5.72, 21.98], [1.488, 2.223, 21.977], [1.824, 2.226, 19.773], [9.831, 4.139, 17.814], [1.809, 7.442, 17.867], [1.49, 9.222, 21.974], [0.493, 5.745, 18.337], [0.051, 2.22, 23.503], [3.14, 0.508, 19.363], [7.068, 7.578, 17.852], [2.858, 9.224, 23.449], [2.856, 5.726, 23.45], [4.153, 0.47, 23.079], [8.432, 3.964, 19.336], [4.338, 2.236, 19.574], [3.188, 3.959, 19.317], [4.587, 0.456, 17.799], [9.796, 0.269, 17.758], [4.332, 5.714, 19.443], [5.729, 9.221, 18.274], [2.903, 7.472, 21.492], [1.766, 9.196, 19.868], [5.298, 5.719, 23.502], [4.611, 3.942, 17.69], [8.107, 5.723, 23.456], [6.988, 2.217, 19.807], [5.772, 2.231, 18.156], [0.373, 3.972, 21.69], [6.995, 9.228, 19.853], [0.374, 7.472, 21.689], [0.051, 9.222, 23.502], [9.404, 7.471, 23.082], [1.797, 0.358, 17.883], [9.537, 5.741, 19.744], [5.842, 5.757, 17.973], [0.484, 2.211, 15.986], [0.495, 9.185, 18.306], [4.152, 3.969, 23.08], [8.153, 0.471, 21.498], [9.533, 9.196, 19.714], [8.109, 2.223, 23.457], [8.154, 7.47, 21.498], [0.516, 2.208, 17.855], [9.84, 7.455, 17.837], [6.74, 2.222, 21.982], [4.277, 9.212, 19.66], [7.049, 0.444, 17.831], [4.603, 7.526, 17.735], [2.902, 0.472, 21.493], [5.625, 0.472, 21.69], [9.405, 0.47, 23.081], [0.374, 0.471, 21.686], [1.488, 5.723, 21.976], [3.208, 7.445, 19.33], [5.299, 2.22, 23.507], [6.741, 9.221, 21.979], [8.44, 0.467, 19.326], [5.627, 7.47, 21.689], [9.403, 3.971, 23.084], [8.108, 9.224, 23.455], [8.4, 7.469, 19.367], [2.9, 3.972, 21.495], [0.05, 5.722, 23.504], [5.855, 2.183, 14.898], [8.223, 10.26, 15.21], [3.04, 0.922, 15.288], [8.726, 3.741, 15.218], [1.83, 4.107, 17.849], [3.158, 5.124, 15.346]]}, "structure_after_r2SCAN": {"cell_angstrom": [10.5, 10.5, 29.0], "elements": "O O O O O O O O O Si O O Si Si O Si Si Si O O O O O O O Si O O O O O Si O O O O O O O O O O Si Si Si O Si O O O Si O O O Si Si O O Si Si Si O Si O Si Si O O Si O Si Si O Hf O O O O O O O Hf Hf O O O Hf Hf O Hf O O O Hf Hf O Hf O O O Hf O O O O O O Hf O O O O Hf O O Hf O Hf Hf O O O O Hf O Hf O O O O O Hf O Hf Hf O Hf Hf O Hf O Hf O O O Cs Cs Cs O Cs", "tags": "100100010010101110101101110110001101111000110010000000101110111110110000222121121221112121122211111112121211212221111122122112111222221221222122111111", "positions_angstrom": [[2.415, 2.233, 10.69], [7.977, 2.748, 7.12], [0.426, 9.484, 7.703], [5.448, 7.069, 13.17], [2.584, 2.646, 5.993], [4.185, 0.449, 6.454], [9.515, 9.741, 5.516], [1.522, 5.821, 10.038], [2.039, 4.202, 8.019], [7.746, 1.691, 8.316], [0.264, 9.673, 12.393], [6.371, 1.012, 7.859], [2.624, 0.977, 9.699], [0.568, 9.525, 6.076], [5.965, 4.406, 13.191], [5.25, 4.927, 9.881], [1.705, 5.829, 11.635], [9.56, 9.828, 8.49], [6.483, 10.299, 10.572], [1.297, 8.131, 5.579], [8.597, 6.062, 10.424], [4.119, 0.472, 9.932], [8.597, 4.931, 5.879], [8.762, 8.142, 12.07], [7.571, 2.078, 9.895], [3.365, 3.222, 11.575], [0.085, 3.268, 6.491], [8.029, 5.945, 13.049], [5.498, 6.06, 10.97], [8.351, 9.051, 7.735], [9.152, 0.88, 8.32], [5.559, 10.349, 7.112], [4.084, 2.642, 12.89], [0.176, 6.204, 12.177], [2.138, 6.81, 7.755], [1.631, 10.33, 10.309], [9.652, 9.315, 9.99], [6.531, 1.958, 12.324], [2.29, 4.369, 12.055], [9.245, 4.48, 8.463], [2.243, 1.184, 8.145], [7.773, 6.522, 7.83], [9.029, 6.532, 11.93], [4.609, 7.152, 11.787], [9.147, 3.828, 6.955], [1.614, 5.299, 5.696], [5.663, 2.815, 13.465], [8.038, 7.598, 5.493], [1.598, 0.23, 5.743], [6.657, 4.666, 9.09], [1.607, 3.85, 6.501], [4.051, 5.562, 9.013], [10.165, 6.702, 6.859], [6.602, 9.758, 5.972], [7.228, 1.117, 11.175], [1.216, 6.734, 6.42], [3.021, 9.59, 12.601], [6.486, 5.972, 15.314], [5.124, 9.707, 9.932], [2.69, 1.112, 6.576], [6.485, 5.863, 13.759], [2.984, 6.812, 11.974], [9.364, 9.533, 11.549], [4.68, 8.451, 10.816], [1.743, 9.837, 11.83], [8.066, 5.465, 9.01], [4.576, 3.622, 10.553], [8.559, 0.398, 11.832], [8.619, 6.443, 6.457], [5.19, 9.317, 8.344], [2.451, 5.576, 8.767], [8.099, 9.102, 6.123], [5.962, 4.206, 21.183], [4.492, 7.707, 22.57], [3.197, 2.46, 22.945], [2.112, 6.001, 19.366], [5.639, 9.456, 22.996], [7.319, 5.982, 19.195], [9.824, 2.45, 18.872], [8.492, 4.208, 20.993], [7.376, 4.131, 17.313], [7.079, 5.956, 21.474], [1.828, 2.46, 21.47], [2.148, 2.458, 19.272], [10.1, 4.4, 17.26], [2.086, 7.691, 17.349], [1.829, 9.458, 21.468], [0.769, 5.992, 17.848], [0.39, 2.456, 22.997], [3.473, 0.742, 18.897], [7.368, 7.854, 17.33], [3.198, 9.461, 22.943], [3.196, 5.963, 22.944], [4.492, 0.706, 22.573], [8.726, 4.192, 18.819], [4.659, 2.463, 19.039], [3.511, 4.198, 18.855], [4.862, 0.647, 17.308], [10.089, 0.503, 17.226], [4.632, 5.964, 18.974], [6.006, 9.455, 17.816], [3.242, 7.708, 20.986], [2.102, 9.413, 19.365], [5.637, 5.956, 22.996], [4.872, 4.199, 17.204], [8.447, 5.959, 22.95], [7.315, 2.43, 19.262], [6.059, 2.459, 17.56], [0.712, 4.209, 21.184], [7.327, 9.469, 19.348], [0.713, 7.709, 21.183], [0.391, 9.458, 22.996], [9.743, 7.708, 22.576], [2.082, 0.605, 17.456], [9.84, 5.989, 19.238], [6.109, 5.973, 17.509], [1.039, 2.492, 15.508], [0.792, 9.43, 17.836], [4.491, 4.206, 22.574], [8.492, 0.708, 20.991], [9.845, 9.447, 19.225], [8.449, 2.46, 22.951], [8.494, 7.707, 20.992], [0.884, 2.461, 17.409], [10.107, 7.725, 17.314], [7.08, 2.458, 21.476], [4.595, 9.442, 19.206], [7.348, 0.658, 17.301], [4.883, 7.778, 17.247], [3.242, 0.709, 20.987], [5.964, 0.708, 21.184], [9.745, 0.707, 22.574], [0.714, 0.708, 21.18], [1.828, 5.96, 21.47], [3.494, 7.682, 18.835], [5.639, 2.457, 23.0], [7.08, 9.458, 21.473], [8.732, 0.731, 18.819], [5.966, 7.707, 21.182], [9.742, 4.208, 22.577], [8.448, 9.461, 22.948], [8.69, 7.72, 18.866], [3.24, 4.208, 20.989], [0.39, 5.958, 22.998], [5.91, 2.309, 14.926], [8.481, 9.578, 15.126], [3.237, 0.63, 14.985], [8.97, 3.396, 14.8], [2.1, 4.327, 17.438], [3.192, 5.052, 15.056]]}, "run_times": ["melt and quench of 2 cells with the learned potential PET-MAD, 64 runs (150 atoms): 2,106 to 4,467 s each on 4 vCPUs (AMD EPYC, Intel Xeon).", "r²SCAN relaxation, 127 runs (150 atoms): 109 to 1,030 s each on 16 vCPUs (AMD EPYC, Intel Xeon).", "HSE06 single point, 4 runs (150 atoms): 405 to 669 s each on 16 vCPUs (AMD EPYC, Intel Xeon)."]}